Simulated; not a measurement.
{"formula": "Y2Pd2Si", "space_group": "C2/c", "property": "relaxed structure and formation energy", "method": {"name": "r²SCAN", "program": "dft", "known_error": "On alloys and other crystals with few anions or none in our tests, it missed measured formation enthalpies by 0.05 eV per atom and volumes by 1.5% on average. Its competing phases and elements may have used any of our builds. Put on one zero, their energies agreed within 0.13 meV per atom in nine of ten, but about one magnetic run in fifty ended in another state."}, "notes": ["A learned potential took the relaxation's first steps, and DFT finished it. No distortion of lower symmetry was looked for, except any that an order of spins or orbitals brings, so the crystal may be unstable against one.", "The hull is built from a list of measured and predicted phases of these elements, in the same method. Most of those were relaxed by a learned potential and then loosely by DFT, which in a few left the potential's cell as it was.", "In our tests the cohesive energies of 22 transition metals missed by 0.4 eV per atom on average, and a compound carries its elements' errors in proportion.", "The states at the Fermi level are averaged over about 0.1 eV.", "The formation energy is relative to hcp Y (ferromagnetic in r²SCAN, unlike the real metal; the moments lower that metal by about 40 meV per Y atom), fcc Pd (ferromagnetic in r²SCAN, unlike the real metal; the moments lower that metal by about 10 meV per Pd atom) and diamond Si.", "Our list of phases has no other structure of this formula, so none was compared."], "values": {"formation_energy_eV_per_atom": -0.926, "energy_above_hull_meV_per_atom": 74, "cohesive_energy_eV_per_atom": 5.15, "band_gap_eV": 0.0, "states_at_fermi_level_per_eV_per_atom": 0.39, "unenhanced_sommerfeld_coefficient_mJ_per_K2_per_mol_of_atoms": 0.92, "density_g_per_cm3": 6.99, "volume_Å3_per_atom": 19.89, "magnetic_order": "none", "dimensions_of_bonding": 3, "is_polar": false, "nearest_neighbours_Å": {"Pd–Si": 2.55, "Y–Pd": 2.9}, "neighbours": {"Y": "6 Pd at 2.90 to 3.24 Å, 3 Si (1 at 3.09, 1 at 3.11 and 1 at 3.15 Å) and 5 Y at 3.45 to 3.72 Å", "Pd": "2 Si at 2.55 and 2.65 Å, 2 Pd at 2.78 and 2.87 Å and 6 Y at 2.90 to 3.24 Å", "Si": "4 Pd (2 at 2.55 and 2 at 2.65 Å) and 6 Y (2 at 3.09, 2 at 3.11 and 2 at 3.15 Å)"}, "lowest_mixture_of_other_formulas": [{"formula": "YPdSi", "space_group": "Pmmn", "share_of_atoms": 0.6, "formation_energy_eV_per_atom": -1.052, "structure_is_from": "the Materials Project"}, {"formula": "YPd", "space_group": "Cmcm", "share_of_atoms": 0.4, "formation_energy_eV_per_atom": -0.921, "structure_is_from": "the Materials Project"}], "energy_above_that_mixture_meV_per_atom": 74}, "structure": {"cell": {"a": 9.534, "b": 5.906, "c": 7.444, "beta": 108.34}, "sites": [["Y", "8f", 0.1582, 0.1165, 0.1547], ["Pd", "8f", 0.1177, 0.378, 0.4771], ["Si", "4e", 0, 0.6975, 0.25]], "relaxed_in": "r²SCAN", "before_relaxation": {"source": "a calculated one from the Alexandria database", "space_group": "C2/c", "cell": {"a": 9.593, "b": 5.972, "c": 7.421, "beta": 108.19}, "sites": [["Y", "8f", 0.1584, 0.1127, 0.1542], ["Pd", "8f", 0.1168, 0.3778, 0.4752], ["Si", "4e", 0, 0.6997, 0.25]]}}, "notes_on_the_results": {"notes": ["No lower state came from starting with parallel or opposed spins."]}, "run_times": {"relaxation_and_ground_state": ["The learned potential PET-MAD, first guess at the structure, which DFT may not use (10 atoms): 13 s on 4 vCPUs (AMD EPYC).", "r²SCAN single point, 3 runs (10 atoms): from 15 s (192 k-points, light settings) to 20 s (180 k-points, light settings) on 4 vCPUs (Intel Xeon), summing to 54 s.", "r²SCAN single point, 9 runs: from 8 s (10 atoms, 192 k-points, spin-polarised, light settings) to 31 s (20 atoms, 90 k-points, spin-polarised, light settings) on 16 vCPUs, summing to 2.4 min.", "r²SCAN relaxation (10 atoms, 192 k-points, 8 steps): 15 s on 16 vCPUs (AMD EPYC).", "r²SCAN single point with band energies (10 atoms, 240 k-points, bands at 320 k-points): 16 s on 16 vCPUs (Intel Xeon).", "Together these used 52 vCPU-minutes."]}}